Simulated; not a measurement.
{"formula": "Ca3Ni4As4", "space_group": "Pmmm", "property": "plasma frequency and Fermi velocity", "method": {"name": "r²SCAN", "program": "The DFT code and BoltzTraP2 26.3.1", "known_error": "In our tests on 28 metals, its plasma frequencies missed the measured ones by 13% in the median and were mostly too high, most of all in the magnets Fe and FeSn, at 1.7 and 2.6 times the measured."}, "notes": ["BoltzTraP2 interpolated the bands from 715 irreducible k-points. The sums over the Fermi surface are at 300 K, without spin–orbit coupling. The plasma frequency is Drude's, unscreened. All electrons are taken to have one mean free path λ, which isn't calculated. Correlations that make electrons heavier are left out.", "These are the figures of the magnetic order that is given, and can change much with that order."], "caution": "The crystal's structure or ground state is in some doubt; see the notes after the results.", "structure": {"cell": {"a": 4.003, "b": 4.003, "c": 12.101}, "sites": [["Ca", "1a", 0, 0, 0], ["Ca", "2r", 0, 0.5, 0.2983], ["Ni", "1c", 0, 0, 0.5], ["Ni", "1h", 0.5, 0.5, 0.5], ["Ni", "2s", 0.5, 0, 0.1921], ["As", "2s", 0.5, 0, 0.3821], ["As", "2t", 0.5, 0.5, 0.108]], "relaxed_in": "r²SCAN", "starting_structure": "a calculated one from the Open Quantum Materials Database"}, "values": {"plasma_frequency_eV": 2.57, "rms_fermi_velocity_1e5_m_per_s": 2.91, "resistivity_times_mean_free_path_1e-16_ohm_m2": 26.6, "lowest_plasma_frequency_eV": 2.19, "highest_plasma_frequency_eV": 3.09, "resistivity_times_mean_free_path_along_best_axis_1e-16_ohm_m2": 18.1, "resistivity_times_mean_free_path_along_worst_axis_1e-16_ohm_m2": 44.0}, "ground_state": {"method": "r²SCAN", "program": "dft", "energy_above_hull_meV_per_atom": 34, "magnetic_order": "antiferromagnetic", "kind_of_order_is_decided_in_this_method": false}, "notes_on_the_results": {"notes": ["The plasma frequency is 3.09 eV along b, 2.33 along a and 2.19 along c, with a root mean square of 2.57. On their own k-mesh, these sums have 0.52 states per eV and atom at the Fermi level.", "The resistivity times λ is 18.1 × 10⁻¹⁶ Ω m² along b, 28.7 along a and 44.0 along c, with a harmonic mean of 26.6.", "The remaining notes are on the crystal's structure and ground state.", "Another structure of this formula, one from OQMD in space group Immm, lies 33 meV per atom below the crystal.", "The magnetic order is undecided, since the lowest states are too close to rank with confidence. DFT often gives a metal weak moments that the real one lacks, so this one's may not be real."]}, "run_times": {"this_property": ["r²SCAN single point with band energies, 9 runs (22 atoms, 216 k-points, spin-polarised): from 41 s (bands at 60 k-points) to 3.1 min (bands at 286 k-points) on 16 vCPUs, summing to 20 min.", "BoltzTraP2, band interpolation and Boltzmann transport, 4 runs (22 atoms): from 4 s (26 bands, 60 irreducible k-points) to 10 s (26 bands, 715 irreducible k-points) on 4 vCPUs (AMD EPYC), summing to 23 s.", "Together these used 5.3 vCPU-hours."]}}